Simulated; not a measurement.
{"formula": "CoMn2V3(PO4)6", "space_group": "P1", "property": "magnetic ground state among collinear orders", "method": {"name": "r²SCAN+U (U = 2.3 eV on Co, 1.7 eV on Mn and 1 eV on V)", "program": "dft", "known_error": "On oxides and halides with a U in our tests, it told rightly whether a magnet has a net moment or is an antiferromagnet in 158 of 184, missed measured ordered moments by 0.3 μB on average, and gave an order to 10 of 11 that really have none. Its competing phases and elements may have used any of our builds. Put on one zero, their energies agreed within 0.13 meV per atom in nine of ten, but about one magnetic run in fifty ended in another state."}, "notes": ["The moments are spins alone, and a site's is that within a sphere whose radius is about 0.4 of its atom's shortest bond.", "A label such as Mn1 counts that element's sites, in the structure's order.", "In our tests on oxides, the gap in r²SCAN with a U missed measured ones by 0.5 eV on average, and was about as often too wide as too narrow.", "With a U, an order of the d orbitals can distort a crystal far more than it really does."], "caution": "Some of these results are doubtful; see the notes after them.", "values": {"magnetic_order": "antiferromagnetic", "kind_of_order_is_decided_in_this_method": false, "net_moment_μB_per_formula_unit": 0.0, "site_moments_μB": {"Co": [2.62, -2.62], "Mn1": [4.27, -4.27], "Mn2": [4.35, -4.35], "V1": [0.86, -0.86], "V2": [0.81, -0.81], "V3": [0.84, -0.84], "O7": [0.04, -0.04], "O22": [0.04, -0.04], "O3": [0.04, -0.04]}, "list_of_orders": [{"order": "the ground state's order (spins opposed in none of the Co–Mn1 pairs at 2.88 Å, all of the V1–V2 pairs at 4.39 Å, all of the Co–V3 pairs at 4.41 Å, 1/3 of the Mn1–V3 pairs at 4.94 Å, all of the Co–V1 pairs at 5.01 Å and half at 5.04 Å)", "energy_meV_per_magnetic_atom": -1.7}, {"order": "spins opposed in none of the Co–Mn1 pairs at 2.88 Å, all of the V1–V2 pairs at 4.39 Å, all of the Co–V3 pairs at 4.41 Å, 1/3 of the Mn1–V3 pairs at 4.94 Å, none of the Co–V1 pairs at 5.01 Å and all at 5.04 Å", "energy_meV_per_magnetic_atom": -1.6}, {"order": "spins opposed in all of the Co–Mn1 pairs at 2.88 Å, all of the V1–V2 pairs at 4.39 Å, none of the Co–V3 pairs at 4.41 Å, all of the Mn1–V3 pairs at 4.94 Å, all of the Co–V1 pairs at 5.01 Å and all at 5.04 Å", "energy_meV_per_magnetic_atom": -1.4}, {"order": "parallel spins", "energy_meV_per_magnetic_atom": 0}, {"order": "Co opposed to Mn and V (spins opposed in all of the Co–Mn1 pairs at 2.88 Å, none of the V1–V2 pairs at 4.39 Å, all of the Co–V3 pairs at 4.41 Å, none of the Mn1–V3 pairs at 4.94 Å, all of the Co–V1 pairs at 5.01 Å and all at 5.04 Å)", "energy_meV_per_magnetic_atom": 1.0}, {"order": "Co and Mn opposed to V (spins opposed in none of the Co–Mn1 pairs at 2.88 Å, none of the V1–V2 pairs at 4.39 Å, all of the Co–V3 pairs at 4.41 Å, all of the Mn1–V3 pairs at 4.94 Å, all of the Co–V1 pairs at 5.01 Å and all at 5.04 Å)", "energy_meV_per_magnetic_atom": 5.2}, {"order": "Co and V opposed to Mn (spins opposed in all of the Co–Mn1 pairs at 2.88 Å, none of the V1–V2 pairs at 4.39 Å, none of the Co–V3 pairs at 4.41 Å, all of the Mn1–V3 pairs at 4.94 Å, none of the Co–V1 pairs at 5.01 Å and none at 5.04 Å)", "energy_meV_per_magnetic_atom": 6.1}]}, "structure": {"cell": {"a": 8.488, "b": 8.49, "c": 8.491, "alpha": 60.39, "beta": 60.39, "gamma": 60.33}, "sites": [["Co", "1a", 0, 0, 0], ["Mn", "1a", 0.1425, 0.1373, 0.137], ["Mn", "1a", 0.6416, 0.6391, 0.6402], ["V", "1a", 0.2872, 0.2837, 0.2835], ["V", "1a", 0.4984, 0.4948, 0.4956], ["V", "1a", 0.7894, 0.7867, 0.7862], ["P", "1a", 0.1017, 0.6781, 0.3963], ["P", "1a", 0.1885, 0.5982, 0.893], ["P", "1a", 0.3983, 0.0991, 0.6783], ["P", "1a", 0.6016, 0.8916, 0.1856], ["P", "1a", 0.682, 0.3958, 0.0993], ["P", "1a", 0.8969, 0.1839, 0.5973], ["O", "1a", 0.0216, 0.6379, 0.8357], ["O", "1a", 0.065, 0.1925, 0.4033], ["O", "1a", 0.1022, 0.8675, 0.2348], ["O", "1a", 0.1386, 0.5164, 0.3352], ["O", "1a", 0.1682, 0.7563, 0.9386], ["O", "1a", 0.1976, 0.4039, 0.0617], ["O", "1a", 0.2355, 0.1021, 0.8666], ["O", "1a", 0.2556, 0.6215, 0.4771], ["O", "1a", 0.3381, 0.1357, 0.5158], ["O", "1a", 0.3853, 0.5593, 0.7305], ["O", "1a", 0.4081, 0.0608, 0.1931], ["O", "1a", 0.4803, 0.2519, 0.6213], ["O", "1a", 0.5205, 0.3346, 0.1358], ["O", "1a", 0.5606, 0.902, 0.6982], ["O", "1a", 0.5636, 0.7294, 0.3821], ["O", "1a", 0.6252, 0.4771, 0.2528], ["O", "1a", 0.6421, 0.834, 0.0182], ["O", "1a", 0.7009, 0.5586, 0.9026], ["O", "1a", 0.7336, 0.3801, 0.5611], ["O", "1a", 0.7596, 0.9378, 0.1651], ["O", "1a", 0.8387, 0.0165, 0.638], ["O", "1a", 0.8714, 0.234, 0.1007], ["O", "1a", 0.905, 0.6969, 0.5594], ["O", "1a", 0.9444, 0.1613, 0.7552]], "relaxed_in": "r²SCAN+U (U = 2.3 eV on Co, 1.7 eV on Mn and 1 eV on V)", "starting_structure": "a calculated one from the Materials Project"}, "ground_state": {"method": "r²SCAN+U", "program": "dft", "energy_above_hull_meV_per_atom": 24}, "notes_on_the_results": {"notes": ["By their coarse meshes of k-points, the list's energies can be several meV off.", "The crystal's structure is within 0.1 Å of space group R3.", "The crystal's relaxation began in space group R3 with 36 atoms in the primitive cell, and didn't keep that symmetry.", "The magnetic order is undecided, since the lowest states are too close to rank with confidence. One of them has a net moment of 4.0 μB per formula unit, and the values are for another. Spins are parallel out to 3.05 Å, and opposed in all of the V1–V2 pairs at 4.39 Å and in all of the Co–V3 pairs at 4.41 Å. The spins form (110) layers 1.7 to 2.5 Å apart, three up and three down.", "This is the lowest state found from 64 collinear starts. The list's distances and energies, per Co or Mn or V atom, are from rougher runs with fewer k-points, on the structure relaxed from parallel spins. With the two compared states relaxed and with the full k-points, this state lies 1.8 meV per Co or Mn or V atom below parallel spins. In the rougher runs, an opposed order at +1.6 meV per Co or Mn or V atom has a gap in r²SCAN+U that is 0.14 eV wider than parallel spins'. The list leaves out further states, from −1.2 up.", "The electrons with a U may settle in several states, and this is the lowest that a search found in this cell. The orbitals with a U have less symmetry than the starting structure, and the atoms were free to follow. A run that starts from free atoms' orbitals, with high parallel spins, ends instead in a metal. That lies 18 meV per atom above the lowest state that a search of the orbitals finds, with both on a starting guess that a learned potential had relaxed and DFT hadn't."]}}